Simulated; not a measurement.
{"formula": "Ba2Te2Se5", "space_group": "Imma", "property": "orbital make-up of the electronic states", "method": {"name": "r²SCAN+rVV10, with Löwdin's projections of the states", "program": "our DFT code", "known_error": "In our tests on 61 crystals, our DFT code and VASP agreed within 0.05 eV on a centre and 1 point on a share nine times in ten, but another choice of orbitals often changes a share by 10 to 60% of itself, and typically moves a centre by 0.1 eV, or by 0.3 for an early metal's d and 0.7 for a metal's p."}, "notes": ["Our DFT code projects the states on free atoms' orbitals, made orthogonal by Löwdin's method, and our own script averages over energy, so counts and shares are approximate.", "A shell's centre is the mean energy of the middle 80% of its filled states, over all its element's atoms, and its marks are the means around their 10% and 90% points. Its count includes its share of the bonds, so a formally empty shell has one too.", "Energies are from the Fermi level, and states are counted down to −17 eV. A shell may have gaps between its marks, so its centre is a mean and needn't be a level. Weight in a distant band can pull a mark far out, and the centre too.", "Densities of states are of both spins, and are converged to about 5%, except beside narrow peaks and in dips. Those at the Fermi level are averaged over about 0.1 eV, so beside a steep edge they take in its tail.", "The rest of the states lies in shells that aren't named, such as most elements' outer s, or in no orbital, as between the atoms. Most metals' empty p shells aren't projected on, so their neighbours' counts and shares take in part of that weight.", "The empty d shell of Ba is projected on for the shares, and not for the counts.", "The d shell of Ba is wide enough to take in part of the neighbours' states, so its weight at the Fermi level can be too high.", "These states are calculated without spin–orbit coupling, which would split Ba 5p, Se 4p and Te 5p."], "values": {"filled_shells": {"Ba 5p": {"electrons_per_atom": 6.0, "centre_eV": -13.56, "lower_mark_eV": -14.0, "upper_mark_eV": -13.1}, "Te 5s": {"electrons_per_atom": 1.9, "centre_eV": -11.82, "lower_mark_eV": -15.0, "upper_mark_eV": -5.7}, "Te 5p": {"electrons_per_atom": 3.6, "centre_eV": null, "lower_mark_eV": null, "upper_mark_eV": -0.7}, "Se 4p": {"electrons_per_atom": 4.8, "centre_eV": -2.54, "lower_mark_eV": -5.6, "upper_mark_eV": -1.2}}, "states_at_the_fermi_level_per_eV_per_atom": 0.22, "mean_states_per_eV_per_atom_in_ranges_from_the_fermi_level": {"−1.5 to 0 eV": 0.47, "−0.3 to 0 eV": 0.24, "0 to 0.3 eV": 0.21, "0 to 1.5 eV": 0.22}, "shares_at_the_fermi_level_percent": {"Te 5p": 48, "Se 4p": 39, "Ba 5d": 3, "Te 5s": 2, "the rest": 8}, "states_at_the_fermi_level_per_eV_per_atom_of_its_element": {"Ba 5d": 0.025, "Te 5s": 0.024, "Te 5p": 0.48, "Se 4p": 0.15}}, "structure": {"cell": {"a": 7.298, "b": 22.176, "c": 7.787}, "sites": [["Ba", "8h", 0, 0.0995, 0.4623], ["Te", "4a", 0, 0, 0], ["Te", "4e", 0, 0.25, 0.0997], ["Se", "4e", 0, 0.25, 0.4166], ["Se", "8g", 0.25, 0.5123, 0.25], ["Se", "8h", 0, 0.1266, 0.0362]], "relaxed_in": "r²SCAN+rVV10", "starting_structure": "a calculated one from the Alexandria database"}, "ground_state": {"method": "r²SCAN+rVV10", "program": "our DFT code", "energy_above_hull_meV_per_atom": 130, "magnetic_order": "none"}, "notes_on_the_results": {"notes": ["Part of Te 5p lies far down, among the s bands, which pull its lower mark down to −10.2 eV, and can pull its centre too, which comes out at −4.17 eV, so neither is given as a value.", "Within 1.5 eV of the Fermi level the density of states, per eV and atom and averaged over about 0.1 eV, is highest (1.11) at −1.30 eV. Within 1.5 eV of the Fermi level it is lowest (0.12) at −0.80 eV.", "The remaining notes are on the crystal's structure and ground state.", "The crystal's relaxation began in space group Ima2 with 18 atoms in the primitive cell, and ended within 0.03 Å of the higher symmetry of space group Imma."]}, "run_times": {"this_property": ["Our DFT code, r²SCAN+rVV10 single point with density of states, 2 runs (18 atoms, 5×5×5 k-mesh, 10×10×10 k-mesh for the density of states): 1.8 to 2.0 min each on 16 vCPUs (AMD EPYC).", "Of these, the runs added for the analysis of the shells (methods run: r²SCAN+rVV10) used 33 vCPU-minutes.", "Of these, the runs added for the analysis of the Fermi level (methods run: r²SCAN+rVV10) used 29 vCPU-minutes.", "A calculation may also rest on runs that weren't added for it."]}}